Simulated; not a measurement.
{"material": "amorphous HfSiO₄", "defect": "Ta in place of Hf", "method": "These results are calculated by density functional theory, in the hybrid HSE06 unless a key names another functional. The film is modelled by 6 periodic cells, with no surface, which were chosen from 8 for a low energy, a wide gap and few dangling bonds. First the learned potential PET-MAD-S 1.6 quenched them from the melt at about 70 K/ps, with springs to keep hot anions from pairing. r²SCAN then aged each by keeping whichever of over 100 local disturbances lowered it, and r²SCAN+rVV10 relaxed it to zero stress. Plain r²SCAN then relaxed its atoms once more. Each site is a random Hf atom of a cell. The film only relaxes about the defect, and isn't melted or annealed with it, so an impurity that was there during growth may be bonded otherwise. Our plane-wave PAW DFT code relaxed each charge at fixed volume and spin, first in r²SCAN (500 eV) from distorted starts and from the neighbouring charges' structures, and then in HSE06 (450 eV) from the best of those, at Γ. Spin–orbit coupling and zero-point motion are left out. Charged cells have Kumagai and Oba's correction, and vertical levels that of Gake et al., both in our own code, with the film's dielectric constants from perturbation theory in r²SCAN, at Γ in one to three of its cells.", "known_error": "In our tests, mostly on vacancies, H and main-group guests in oxides and nitrides, a site's thermodynamic level in HSE06 moved by 0.05 eV in VASP at the same structures (root mean square), by 0.2 in a cell four times as large, and by 0.2 with 60% more starts, which moved a mean of six sites by 0.1. Most hardly moved, and a few by 1 eV or more. Those starts moved HSE06's vertical levels by 0.4 eV, and formation energies in both HSE06 and r²SCAN by 0.2, apart from two sites in Si₃N₄. Where we compared them, HSE06's gaps of such cells lay from about 1.5 eV under measured ones (SiO₂ and AlN) to about 1 over (Nb₂O₅), so whether a level near an edge is in a real film's gap isn't settled.", "check_against_measurements": "In HSE06, eleven vertical levels in amorphous oxides were 0.9 eV from measured absorption, photoemission and detrapping energies (root mean square), which misses our bar of 0.6, though an absorption also has the attraction that these leave out. The error in a change was 1.2 eV, against 2.1 for predicting none. HSE06's thermodynamic levels in two silicate glasses failed against redox potentials in melts: under 80% of pairs were in order, and changes were worse than predicting none. A melt compensates each charge and these cells don't, and the errors follow the defect's charge, by about 1 eV for each unit.", "definitions": "A level is the Fermi level at which two relaxed charges are equal in energy, whatever barrier lies between them. A vertical level keeps the atoms of its first charge, and has no attraction between electron and hole. Each method's edges are its own highest filled and lowest empty levels of the same cell with nothing added. They can be tail states, and they and the film's own traps can lie on the miscoordinated atoms that a fast quench leaves. U is the level at which a charge gains an electron less that at which it loses one. It is given only at sites where every carrier is on or beside the defect, and the spin on the Ta changes in both steps with no bond between anions made or broken, so its mean needn't be the difference of the mean levels. A carrier counts as spread if under about half of it lies in a sphere of 15 atoms' volume. So small a cell can't hold a shallow, hydrogen-like state. A state with no unpaired electron is spin-restricted. Each method has its own state of each charge, which is the lowest that it found, except that one with a spread carrier has to be 0.7 eV lower to count, and one with a carrier trapped elsewhere 0.5 eV. Charges that weren't tried can be lower, as the film itself can trap further carriers. A bond is any contact within 0.45 Å of the covalent radii's sum that no third atom bridges at over 80°. Formation energies have the Fermi level at the method's own valence edge, and exchange atoms with bcc Ta and hcp Hf. They leave out what the glass itself gained, where undoing the defect shows a gain. If the Ta held all the change, its formal valence would be the charge plus 4. An atom's spin or share is that in its Voronoi cell.", "charges_tried": ["+1", "0", "−1"], "site": "6 of 6", "place_angstrom": [1.15, 3.53, 7.86], "bonds_of_the_Hf_that_was_there_in_r2scan": "O at 1.94, O at 1.98, O at 1.99, O at 2.12, O at 2.19 Å", "the_host_cells_atoms_by_number_of_bonds_in_r2scan": {"Hf": {"5": 3, "6": 12, "7": 3}, "O": {"2": 36, "3": 36}, "Si": {"4": 18}}, "structure_before_relaxing_made_from_the_r2scan_host": {"lattice_angstrom": [[11.503, -0.005, 0.246], [-0.005, 11.708, -0.087], [0.246, -0.087, 11.244]], "positions_angstrom": {"Hf1": [4.73, 9.12, 5.4], "Hf2": [11.22, 11.03, 1.56], "Hf3": [3.26, 10.63, 8.06], "Hf4": [6.1, 2.56, 10.02], "Hf5": [11.15, 4.14, 5.41], "Hf6": [0.31, 0.24, 9.45], "Hf7": [7.0, 9.18, 3.42], "Hf8": [7.96, 3.81, 1.02], "Hf9": [5.01, 0.48, 4.88], "Hf10": [8.44, 10.36, 5.98], "Hf11": [10.75, 2.57, 1.66], "Hf12": [3.76, 6.9, 3.51], "Hf13": [0.2, 5.58, 2.58], "Hf14": [6.19, 4.19, 4.73], "Hf15": [9.31, 4.44, 9.1], "Hf16": [8.78, 1.14, 3.91], "Hf17": [2.84, 3.65, 4.81], "O18": [5.08, 11.12, 8.54], "O19": [7.39, 2.62, 5.31], "O20": [8.07, 10.08, 10.47], "O21": [9.92, 3.2, 11.4], "O22": [4.56, 1.51, 2.3], "O23": [4.51, 2.45, 4.93], "O24": [8.38, 10.76, 4.04], "O25": [1.13, 10.72, 4.95], "O26": [1.14, 11.14, 7.56], "O27": [5.47, 7.88, 3.83], "O28": [8.85, 7.53, 6.06], "O29": [4.18, 7.17, 1.52], "O30": [2.45, 2.82, 10.64], "O31": [10.13, 10.99, 9.15], "O32": [10.37, 10.15, 6.42], "O33": [10.85, 6.95, 7.58], "O34": [1.98, 6.53, 2.33], "O35": [0.61, 4.25, 0.92], "O36": [5.68, 4.45, 6.58], "O37": [0.27, 2.0, 8.65], "O38": [9.81, 2.66, 5.28], "O39": [4.0, 8.75, 7.37], "O40": [4.64, 1.43, 10.72], "O41": [2.02, 6.72, 7.61], "O42": [6.63, 2.12, 0.71], "O43": [2.31, 2.56, 3.18], "O44": [0.53, 8.11, 9.31], "O45": [8.84, 2.58, 2.45], "O46": [6.76, 9.24, 5.72], "O47": [8.51, 5.93, 8.13], "O48": [2.34, 0.88, 1.07], "O49": [6.34, 3.58, 2.67], "O50": [1.36, 5.11, 4.4], "O51": [9.48, 10.23, 1.32], "O52": [10.56, 0.79, 2.93], "O53": [6.78, 1.02, 3.3], "O54": [6.97, 9.44, 1.51], "O55": [10.72, 6.71, 1.57], "O56": [3.85, 10.98, 6.02], "O57": [3.78, 7.14, 5.62], "O58": [7.65, 5.52, 4.67], "O59": [10.01, 5.72, 10.44], "O60": [7.64, 3.94, 10.27], "O61": [2.98, 5.41, 11.24], "O62": [4.44, 6.16, 8.07], "O63": [8.8, 0.68, 6.1], "O64": [1.87, 8.01, 0.22], "O65": [6.29, 0.24, 6.39], "O66": [1.07, 8.8, 6.71], "O67": [2.98, 0.01, 3.55], "O68": [2.47, 0.39, 9.62], "O69": [3.12, 4.03, 7.05], "O70": [11.27, 0.98, 0.4], "O71": [0.74, 10.19, 10.8], "O72": [3.01, 9.03, 3.99], "O73": [6.84, 1.36, 8.74], "O74": [4.89, 3.74, 9.03], "O75": [7.73, 10.74, 7.99], "O76": [4.26, 5.01, 4.05], "O77": [1.16, 2.95, 5.82], "O78": [8.34, 5.67, 1.42], "O79": [8.46, 7.83, 3.58], "O80": [10.28, 5.95, 4.47], "O81": [1.17, 4.69, 9.47], "O82": [10.96, 4.36, 7.49], "O83": [5.42, 10.47, 3.91], "O84": [8.8, 7.98, 0.19], "O85": [8.98, 8.61, 8.41], "O86": [11.08, 3.72, 3.33], "O87": [8.7, 2.96, 7.78], "O88": [1.09, 10.15, 2.43], "O89": [2.82, 9.36, 9.46], "Si90": [2.98, 1.28, 2.51], "Si91": [8.6, 2.3, 6.36], "Si92": [3.53, 7.18, 7.22], "Si93": [1.56, 8.88, 10.3], "Si94": [0.46, 10.25, 6.33], "Si95": [6.07, 2.03, 2.23], "Si96": [6.41, 0.03, 7.99], "Si97": [2.75, 6.85, 0.89], "Si98": [9.26, 7.24, 7.6], "Si99": [3.07, 1.34, 10.81], "Si100": [0.71, 7.64, 7.78], "Si101": [1.84, 4.31, 10.87], "Si102": [9.43, 6.55, 0.59], "Si103": [4.55, 4.57, 7.71], "Si104": [8.79, 6.67, 4.64], "Si105": [8.82, 10.08, 9.07], "Si106": [8.27, 9.43, 0.6], "Si107": [2.06, 10.32, 3.7], "Ta108": [1.15, 3.53, 7.86]}}, "gap_in_hse06_ev": 5.85, "gap_in_r2scan_ev": 4.68, "levels": [{"charges": "+1/0", "above_valence_edge_in_hse06_ev": 4.76, "below_conduction_edge_in_hse06_ev": 1.09, "above_valence_edge_in_r2scan_ev": 3.89}, {"charges": "0/−1", "above_valence_edge_in_hse06_ev": 4.7, "below_conduction_edge_in_hse06_ev": 1.16, "above_valence_edge_in_r2scan_ev": 3.91}, {"charges": "+1/−1", "above_valence_edge_in_hse06_ev": 4.73, "below_conduction_edge_in_hse06_ev": 1.13, "above_valence_edge_in_r2scan_ev": 3.9}], "vertical_levels": [{"from_charge": "0", "to_charge": "+1", "above_valence_edge_in_hse06_ev": 3.19, "below_conduction_edge_in_hse06_ev": 2.66}, {"from_charge": "−1", "to_charge": "0", "above_valence_edge_in_hse06_ev": 3.25, "below_conduction_edge_in_hse06_ev": 2.6}], "u_by_charge_in_hse06_ev": {"0": -0.06}, "states_in_hse06": [{"charge": "+1", "unpaired_electrons": 0, "lowest_of_the_charges_tried_at_fermi_levels": "below 4.73 eV", "formation_energy_in_r2scan_ev": -0.62, "correction_included_in_hse06_ev": 0.07, "bonds_of_the_added_Ta": "O at 1.83, O at 1.84, O at 1.91, O at 2.02, O at 2.07 Å", "unpaired_electrons_tried_in_either_method": [0], "starts": {"HSE06": 1, "r²SCAN": 7}, "largest_force_ev_per_angstrom": 0.013, "relaxed_positions_of_atoms_that_moved_over_0.15_angstrom": {"Hf5": [11.2, 4.13, 5.26], "Hf8": [7.8, 3.87, 1.14], "Hf11": [10.64, 2.62, 1.53], "Hf15": [9.07, 4.42, 9.34], "O21": [9.68, 3.22, 11.31], "O28": [8.85, 7.33, 6.13], "O30": [2.5, 2.79, 10.89], "O33": [10.74, 6.89, 7.82], "O35": [0.46, 4.33, 0.75], "O37": [0.42, 1.99, 8.44], "O47": [8.38, 5.95, 8.33], "O60": [7.4, 4.05, 10.39], "O66": [0.86, 8.7, 6.63], "O73": [6.78, 1.51, 8.67], "O81": [1.36, 4.46, 9.32], "O82": [11.17, 4.42, 7.34], "O87": [8.88, 3.04, 7.81], "O89": [2.94, 9.46, 9.55], "Ta108": [1.14, 3.51, 7.68]}}, {"charge": "0", "unpaired_electrons": 1, "carriers": "on or beside the defect", "formation_energy_in_r2scan_ev": 3.27, "bonds_of_the_added_Ta": "O at 1.89, O at 1.94, O at 1.95, O at 2.10, O at 2.10 Å", "atoms_with_most_spin": [{"atom": "Ta108", "spin": 0.54}, {"atom": "Hf5", "spin": 0.13, "from_the_added_atom_angstrom": 2.9, "bonds": "O at 2.00, O at 2.07, O at 2.09, O at 2.16, O at 2.17, O at 2.23 Å"}], "unpaired_electrons_tried_in_either_method": [1], "starts": {"HSE06": 1, "r²SCAN": 9}, "largest_force_ev_per_angstrom": 0.01, "relaxed_positions_of_atoms_that_moved_over_0.15_angstrom": {"O30": [2.48, 2.8, 10.82], "O37": [0.38, 1.98, 8.43], "O66": [0.95, 8.74, 6.63], "O81": [1.28, 4.56, 9.4]}}, {"charge": "−1", "unpaired_electrons": 0, "carriers": "on or beside the defect", "lowest_of_the_charges_tried_at_fermi_levels": "above 4.73 eV", "formation_energy_in_r2scan_ev": 7.18, "correction_included_in_hse06_ev": 0.23, "bonds_of_the_added_Ta": "O at 1.83, O at 1.88, O at 2.00, O at 2.12 Å", "other_minima": [{"uncorrected_energy_over_this_in_hse06_ev": 0.33, "unpaired_electrons": 0}, {"uncorrected_energy_over_this_in_hse06_ev": 0.41, "unpaired_electrons": 2}], "unpaired_electrons_tried_in_either_method": [0, 2], "starts": {"HSE06": 3, "r²SCAN": 15}, "largest_force_ev_per_angstrom": 0.023, "relaxed_positions_of_atoms_that_moved_over_0.15_angstrom": {"Hf15": [9.23, 4.44, 8.96], "Hf17": [2.8, 3.71, 4.96], "O22": [4.45, 1.74, 2.27], "O28": [8.97, 7.65, 5.95], "O36": [5.91, 4.48, 6.63], "O37": [0.13, 1.86, 8.64], "O38": [9.87, 2.5, 5.28], "O43": [2.16, 2.48, 3.35], "O47": [8.46, 6.04, 8.01], "O63": [8.68, 0.6, 6.04], "O65": [6.16, 0.49, 6.52], "O69": [3.32, 4.23, 6.83], "O73": [6.92, 1.28, 8.95], "O77": [1.07, 3.13, 6.07], "O82": [10.59, 4.55, 7.2], "O85": [8.97, 8.69, 8.25], "O86": [10.94, 3.77, 3.25], "Ta108": [0.45, 3.56, 8.05]}}]}